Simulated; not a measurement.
{"series": "the reactions of one O vacancy (at O86, a vacancy of O) in a stack of amorphous HfO₂ on amorphous In₂O₃, by the reagent", "what_changes": "the reagent", "about": "These values are gathered from the members' own records, and the series may have further members that aren't given here. A pair of members is compared in the methods that have both. The methods disagree on it if two put it in opposite orders, each by more than any stated margin, and it's otherwise too close to tell if one is within that margin. Signs are counted likewise. A percentage is null where the mean size is within the margin. Agreement between methods doesn't show that they're right.", "quantities": [{"quantity": "the barrier from the start, in eV", "methods_and_checks": ["Plane-wave PAW DFT, with waves that fade out about a cutoff of 510 eV and end at 561, the one k-point (¼, ¼, ¼) and 0.01 eV of Gaussian smearing. A learned potential proposed each route, and r²SCAN and HSE06 each relaxed its ends and its elastic band, unless a member's note says otherwise. The other hybrids are single points on HSE06's path, and the other functionals on r²SCAN's. Each member has its own lowest route, so the partner atoms can differ, as well as what the series changes. A route has a start and an end. Each is this route's own local minimum, with the reactants or the products side by side, and their lowest form can lie well under it. Against 10 measured activation energies of H₂'s reaction with dangling bonds and of the H's loss, with zero-point terms, HSE06 was 0.35 eV off on average (16% of their size). That missed our marks, but beat predicting no change between like cases. The others' mean misses were: HISS 0.36 eV (17%), r²SCAN 0.39 eV (18%). At the Si and Ge of a channel, its barriers counted from H₂ in the gas were on average 0.33 eV too low (21%), and its energies to free an H atom 0.48 eV too high (18%). Some of the measured barriers count from H₂ dissolved in the oxide, which could move that first error by 0.1 eV (6%) either way. Those are all in Si, SiGe, SiC or SiO₂, and no other material's, passivant's or step's energy was checked."], "members": [{"member": "H that leaves", "note": "The step is H in the O vacancy → the vacancy + H on a nearby anion, in a cell of charge +1. The two paths differ in whether In1–O115 and In46–O57 change, so some of the functionals' spread may come from that.", "HSE06": 1.81, "HISS": 2.15, "r²SCAN": 1.69}, {"member": "a proton that strips its H", "note": "The step is H in the O vacancy + H on a nearby anion → the vacancy + H₂, in a cell of charge +2. In HSE06 an atom over 5 Å away moves by over 0.4 Å between the ends, so the energies may include a change in the stack itself. In r²SCAN another route's start, with the reactants placed otherwise, lies 0.24 eV under this one's, so the barrier from there is that much higher. In r²SCAN another route's end, with the products placed otherwise, lies 0.05 eV under this one's, so the barrier from there is that much higher. The two paths differ in whether In24–O61, In51–O83, Hf138–O215, In19–O125, In51–O61, Hf138–O227 and In38–O126 change, so some of the functionals' spread may come from that.", "HSE06": 1.0, "HISS": 1.16, "r²SCAN": 0.86}], "agreement": {"margin": 0.05, "all methods": {"on_each_member's_sign": {"agree": 2, "disagree": 0}, "on_each_pair's_order": {"agree": 1, "disagree": 0}}, "HISS against HSE06": {"on_each_member's_sign": {"agree": 2, "disagree": 0}, "on_each_pair's_order": {"agree": 1, "disagree": 0}, "mean_difference": 0.25, "mean_absolute_difference_as_percent_of_the_mean_size": 17.8, "mean_absolute_difference_in_changes_between_members_as_percent_of_their_mean_size": 22.2}, "r²SCAN against HSE06": {"on_each_member's_sign": {"agree": 2, "disagree": 0}, "on_each_pair's_order": {"agree": 1, "disagree": 0}, "mean_difference": -0.13, "mean_absolute_difference_as_percent_of_the_mean_size": 9.3, "mean_absolute_difference_in_changes_between_members_as_percent_of_their_mean_size": 2.5}}}, {"quantity": "the reverse barrier, in eV", "methods_and_checks": [{"for": ["H that leaves", "a proton that strips its H"], "about": "Plane-wave PAW DFT, with waves that fade out about a cutoff of 510 eV and end at 561, the one k-point (¼, ¼, ¼) and 0.01 eV of Gaussian smearing. A learned potential proposed each route, and r²SCAN and HSE06 each relaxed its ends and its elastic band, unless a member's note says otherwise. The other hybrids are single points on HSE06's path, and the other functionals on r²SCAN's. Each member has its own lowest route, so the partner atoms can differ, as well as what the series changes. A route has a start and an end. Each is this route's own local minimum, with the reactants or the products side by side, and their lowest form can lie well under it. Against 10 measured activation energies of H₂'s reaction with dangling bonds and of the H's loss, with zero-point terms, HSE06 was 0.35 eV off on average (16% of their size). That missed our marks, but beat predicting no change between like cases. The others' mean misses were: HISS 0.36 eV (17%), r²SCAN 0.39 eV (18%). At the Si and Ge of a channel, its barriers counted from H₂ in the gas were on average 0.33 eV too low (21%), and its energies to free an H atom 0.48 eV too high (18%). Some of the measured barriers count from H₂ dissolved in the oxide, which could move that first error by 0.1 eV (6%) either way. Those are all in Si, SiGe, SiC or SiO₂, and no other material's, passivant's or step's energy was checked."}, {"for": ["H₂"], "about": "Plane-wave PAW DFT, with waves that fade out about a cutoff of 510 eV and end at 561, the one k-point (¼, ¼, ¼) and 0.01 eV of Gaussian smearing. A learned potential proposed each route, and r²SCAN and HSE06 each relaxed its ends and its elastic band, unless a member's note says otherwise. The other hybrids are single points on HSE06's path, and the other functionals on r²SCAN's. Each member has its own lowest route, so the partner atoms can differ, as well as what the series changes. A route has a start and an end. Each is this route's own local minimum, with the reactants or the products side by side, and their lowest form can lie well under it. A site alone was relaxed once from the clean stack's structure, with no search for lower forms. Against 10 measured activation energies of H₂'s reaction with dangling bonds and of the H's loss, with zero-point terms, HSE06 was 0.35 eV off on average (16% of their size). That missed our marks, but beat predicting no change between like cases. The others' mean misses were: HISS 0.36 eV (17%), r²SCAN 0.39 eV (18%). At the Si and Ge of a channel, its barriers counted from H₂ in the gas were on average 0.33 eV too low (21%), and its energies to free an H atom 0.48 eV too high (18%). Some of the measured barriers count from H₂ dissolved in the oxide, which could move that first error by 0.1 eV (6%) either way. Those are all in Si, SiGe, SiC or SiO₂, and no other material's, passivant's or step's energy was checked."}], "members": [{"member": "H that leaves", "note": "The step is H in the O vacancy → the vacancy + H on a nearby anion, in a cell of charge +1. The two paths differ in whether In1–O115 and In46–O57 change, so some of the functionals' spread may come from that.", "HSE06": 1.44, "HISS": 1.31, "r²SCAN": 1.3}, {"member": "H₂", "note": "The step is the O vacancy + H₂ → 2 H on its cations. In HSE06 the program warned that an end may lie above its minimum, which would make the barrier from it too low. In HSE06 the path passes a well of at least 0.38 eV, so it is more than one step, and only one of its tops was climbed. In HSE06 the path dips at least 0.07 eV under its end on that side of the top, so the barrier from that dip is higher. In r²SCAN the path passes a well of at least 0.39 eV, so it is more than one step, and only one of its tops was climbed. The two paths differ in whether In13–O174, In24–O61, In42–O81, In51–O83, In38–O126, In13–O90 and In51–O61 change, so some of the functionals' spread may come from that.", "HSE06": 0.79, "HISS": 0.95, "r²SCAN": 0.71, "r²SCAN+rVV10": 0.71, "RPBE": 0.58}, {"member": "a proton that strips its H", "note": "The step is H in the O vacancy + H on a nearby anion → the vacancy + H₂, in a cell of charge +2. In HSE06 an atom over 5 Å away moves by over 0.4 Å between the ends, so the energies may include a change in the stack itself. In r²SCAN another route's start, with the reactants placed otherwise, lies 0.24 eV under this one's, so the barrier from there is that much higher. In r²SCAN another route's end, with the products placed otherwise, lies 0.05 eV under this one's, so the barrier from there is that much higher. The two paths differ in whether In24–O61, In51–O83, Hf138–O215, In19–O125, In51–O61, Hf138–O227 and In38–O126 change, so some of the functionals' spread may come from that.", "HSE06": 0.59, "HISS": 0.72, "r²SCAN": 0.45}], "agreement": {"margin": 0.05, "all methods": {"on_each_member's_sign": {"agree": 3, "disagree": 0}, "on_each_pair's_order": {"agree": 3, "disagree": 0}}, "HISS against HSE06": {"on_each_member's_sign": {"agree": 3, "disagree": 0}, "on_each_pair's_order": {"agree": 3, "disagree": 0}, "mean_difference": 0.0533, "mean_absolute_difference_as_percent_of_the_mean_size": 14.9, "mean_absolute_difference_in_changes_between_members_as_percent_of_their_mean_size": 34.1}, "r²SCAN against HSE06": {"on_each_member's_sign": {"agree": 3, "disagree": 0}, "on_each_pair's_order": {"agree": 3, "disagree": 0}, "mean_difference": -0.12, "mean_absolute_difference_as_percent_of_the_mean_size": 12.8, "mean_absolute_difference_in_changes_between_members_as_percent_of_their_mean_size": 7.1}}}, {"quantity": "the reaction energy, in eV", "methods_and_checks": ["Plane-wave PAW DFT, with waves that fade out about a cutoff of 510 eV and end at 561, the one k-point (¼, ¼, ¼) and 0.01 eV of Gaussian smearing. A learned potential proposed each route, and r²SCAN and HSE06 each relaxed its ends and its elastic band, unless a member's note says otherwise. The other hybrids are single points on HSE06's path, and the other functionals on r²SCAN's. Each member has its own lowest route, so the partner atoms can differ, as well as what the series changes. A route has a start and an end. Each is this route's own local minimum, with the reactants or the products side by side, and their lowest form can lie well under it. Against 10 measured activation energies of H₂'s reaction with dangling bonds and of the H's loss, with zero-point terms, HSE06 was 0.35 eV off on average (16% of their size). That missed our marks, but beat predicting no change between like cases. The others' mean misses were: HISS 0.36 eV (17%), r²SCAN 0.39 eV (18%). At the Si and Ge of a channel, its barriers counted from H₂ in the gas were on average 0.33 eV too low (21%), and its energies to free an H atom 0.48 eV too high (18%). Some of the measured barriers count from H₂ dissolved in the oxide, which could move that first error by 0.1 eV (6%) either way. Those are all in Si, SiGe, SiC or SiO₂, and no other material's, passivant's or step's energy was checked."], "members": [{"member": "H that leaves", "note": "The step is H in the O vacancy → the vacancy + H on a nearby anion, in a cell of charge +1. The two paths differ in whether In1–O115 and In46–O57 change, so some of the functionals' spread may come from that.", "HSE06": 0.38, "HISS": 0.84, "r²SCAN": 0.39}, {"member": "a proton that strips its H", "note": "The step is H in the O vacancy + H on a nearby anion → the vacancy + H₂, in a cell of charge +2. In HSE06 an atom over 5 Å away moves by over 0.4 Å between the ends, so the energies may include a change in the stack itself. In r²SCAN another route's start, with the reactants placed otherwise, lies 0.24 eV under this one's, so the barrier from there is that much higher. In r²SCAN another route's end, with the products placed otherwise, lies 0.05 eV under this one's, so the barrier from there is that much higher. The two paths differ in whether In24–O61, In51–O83, Hf138–O215, In19–O125, In51–O61, Hf138–O227 and In38–O126 change, so some of the functionals' spread may come from that.", "HSE06": 0.4, "r²SCAN": 0.41}]}]}